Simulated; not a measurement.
{"formula": "BaPdAu2", "space_group": "R-3m", "property": "band gap", "method": {"name": "HSE06, without phonons or spin–orbit coupling", "program": "dft", "known_error": "In our tests HSE06 closed several narrow gaps, of up to 0.3 eV, and an optical one of 0.75 eV. A zero can also be false where the real crystal has a lower symmetry."}, "values": {"band_gap_eV": 0.0, "band_gap_with_spin_orbit_eV": null}, "structure": {"cell": {"a": 4.67, "c": 16.274}, "sites": [["Ba", "3a", 0, 0, 0], ["Pd", "3b", 0, 0, 0.5], ["Au", "6c", 0, 0, 0.1978]], "relaxed_in": "r²SCAN", "starting_structure": "a calculated one from the Alexandria database"}, "ground_state": {"method": "r²SCAN", "program": "dft", "energy_above_hull_meV_per_atom": 100, "band_gap_eV": 0.0, "band_gap_with_spin_orbit_eV": 0.0, "magnetic_order": "none"}, "notes_on_the_results": {"notes": ["HSE06 with spin–orbit coupling wasn't run, since so plain a metal would have no gap with it either."]}, "run_times": {"this_property": ["HSE06 single point with band energies (4 atoms, 196 k-points, bands at 6 k-points): 21 s on 16 vCPUs (Intel Xeon)."]}}